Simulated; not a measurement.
{"formula": "LaRuPO", "space_group": "P4/nmm", "property": "optical response and colour of a metal", "method": {"name": "r²SCAN", "program": "dft", "known_error": "In our tests on 21 metals, its reflectance near 633 nm missed the measured one by 4 percentage points in the median, but by 19 to 28 in copper, TiN and AuAl₂, and in an earlier test by 38 in VN."}, "notes": ["The spectrum is that of independent particles, without local fields or spin–orbit coupling. The free electrons' damping isn't calculated, but taken as 0.1 eV. The transitions between bands are smeared by 0.1 eV, and their lifetimes, which would smooth peaks and dips, are left out.", "A reflectance is a flat surface's at normal incidence, and the colour is that of its mirror reflection in daylight. They and ε are means over polarisations. The film is free-standing and has that mean ε, and the sunlight is AM1.5G. The sphere is far smaller than the wavelength, and a value for a range is a mean over photon energy. The dip is the lowest clear local minimum from 390 to 750 nm, and its place is only rough.", "r²SCAN misplaces the f levels of La, so the transitions from or to them are unreliable.", "The lowest plasmon is taken as the first energy at which ε₁ rises through zero with an ε₂ under 2, or under 5 if that zero is sharp. The strongest peak of energy loss can lie far higher."], "structure": {"origin_choice": 2, "cell": {"a": 4.043, "c": 8.524}, "sites": [["La", "2c", 0.25, 0.25, 0.3553], ["Ru", "2a", 0.75, 0.25, 0], ["P", "2c", 0.25, 0.25, 0.8653], ["O", "2b", 0.75, 0.25, 0.5]], "relaxed_in": "r²SCAN", "starting_structure": "a calculated one, made by putting other elements into a structure from the Materials Project or the Crystallography Open Database and relaxing it with the learned potential PET-OMat"}, "values": {"unscreened_plasma_energy_of_free_electrons_eV": 2.68, "least_unscreened_plasma_energy_over_polarisations_eV": 0.59, "polarisation_of_plasmon_and_onset": "across c", "lowest_plasmon_eV": 0.78, "interband_onset_eV": 0.77, "width_of_clear_window_above_plasmon_eV": 0.0, "reflectance_percent": {"450 nm": 40, "550 nm": 37, "633 nm": 48, "650 nm": 48}, "permittivity_at_633_nm": {"ε1": 7.7, "ε2": 19}, "dip_in_reflectance": {"wavelength_nm": 500, "reflectance_percent": 36}, "interband_ε2": {"0.5 eV": 0.07, "0.75 eV": 0.52, "1 eV": 2.7, "1.25 eV": 3.3, "1.5 eV": 4.7, "2 eV": 17, "3 eV": 7.3, "5 eV": 5.2}, "colour_CIELAB": {"L*": 69, "a*": 7, "b*": 1, "C*": 7}, "sunlight_absorbed_by_an_opaque_piece_percent": 62, "daylight_through_a_10_nm_film_percent": 35, "width_of_hyperbolic_range_eV": 0.42, "absorption_of_a_small_sphere_in_water_um2_per_um3": {"400 to 700 nm": 15, "700 to 1350 nm": 2.5}, "mean_interband_ε2_from_800_to_2500_nm": 2.3}, "ground_state": {"method": "r²SCAN", "program": "dft", "energy_above_hull_meV_per_atom": 0, "magnetic_order": "none"}, "notes_on_the_results": {"notes": ["The free electrons' plasma energy is 2.68 eV (3.3 across c and 0.6 along c). The plasmon is given for light polarised across c, where the crystal conducts best. With the transitions between bands, the lowest plasmon lies at 0.78 eV, where that polarisation's ε₁ rises through zero and ε₂, with the free electrons' part, is 3.4. With such a loss a zero counts only if its width is under a fifth of its energy, and this one's width is 0.12 eV, which depends on the assumed damping. By axis, the lowest plasmons are: 0.78 eV across c and none under 8 eV (a zero at 0.17 eV is too damped) along c.", "Up to 8 eV, the mean ε₂ of the transitions between bands has local peaks of 19 at 1.9 eV and 7.8 at 6.3 eV. For light polarised across c, the ε₂ of the transitions between bands first reaches 1 at 0.77 eV. It is over 1 at the plasmon, so no clear window, in which it would stay under 1, opens there.", "At 633 nm, depending on the polarisation, it reflects 50% across c and 43% along c, a contrast of 8 points by the unrounded values.", "Between 0.5 and 5 eV, a small sphere of it in water absorbs with its most prominent peak at 3.88 eV, where its cross-section for each volume is 42 μm² per μm³ and ε is −0.44 + 5.6i for the polarisation that absorbs most. The sphere's plasmon needs ε₁ near −3.5 and a small ε₂.", "From 0.3 eV, the lowest energy that is looked at, to 0.72 eV the crystal is hyperbolic: ε₁ is negative for one polarisation and positive for another, and in both larger in size than ε₂. The loss matters least at 0.47 eV, where ε is −33 + 9.8i across c and 8.2 + 0.39i along c. Its upper end is set by the negative ε₁, and just beyond it ε is −2.9 + 3.2i across c."]}, "run_times": {"this_property": ["r²SCAN single point with independent-particle optics (8 atoms, 432 k-points, 76 empty bands): 29 min on 4 vCPUs (AMD EPYC)."]}}